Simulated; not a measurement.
{"formula": "Ir3ZnAl2", "space_group": "P4/mmm", "property": "electric field gradients and quadrupole couplings", "method": {"name": "r²SCAN", "program": "dft", "known_error": "These runs use's own PAW data, which differ from the ground state's."}, "notes": ["The gradients are for atoms at rest. Vzz is the tensor's principal value of largest size. A coupling is the size of eQVzz/h, for the isotope's tabulated quadrupole moment Q (Stone, IAEA, INDC(NDS)-0833, 2021). A site's number counts its element's sites in the structure's order.", "Spin–orbit coupling is left out, which can move the gradients at and beside Ir. In our tests it moved some heavy elements' by next to nothing, and Bi's in Bi₂Se₃ by over half."], "caution": "Some of these results are doubtful; see the notes after them.", "values": {"sites": {"Ir1": {"Vzz_1e21_V_per_m2": -2.77, "asymmetry": 0.0, "Vzz_axis": "along c", "isotope": "191Ir", "quadrupole_coupling_size_MHz": 54.6, "highest_NQR_line_MHz": 27.3}, "Ir2": {"Vzz_1e21_V_per_m2": 3.27, "asymmetry": 0.0, "Vzz_axis": "along c", "isotope": "191Ir", "quadrupole_coupling_size_MHz": 64.5, "highest_NQR_line_MHz": 32.2}, "Zn": {"Vzz_1e21_V_per_m2": 0.41, "asymmetry": 0.0, "isotope": "67Zn", "quadrupole_coupling_size_MHz": 1.21, "highest_NQR_line_MHz": 0.363}, "Al": {"Vzz_1e21_V_per_m2": 0.0}}}, "structure": {"cell": {"a": 2.991, "c": 9.003}, "sites": [["Ir", "1a", 0, 0, 0], ["Ir", "2g", 0, 0, 0.3286], ["Zn", "1d", 0.5, 0.5, 0.5], ["Al", "2h", 0.5, 0.5, 0.1698]], "relaxed_in": "r²SCAN", "starting_structure": "a calculated one from the Alexandria database"}, "ground_state": {"method": "r²SCAN", "program": "dft", "energy_above_hull_meV_per_atom": 0, "magnetic_order": "none"}, "notes_on_the_results": {"notes": ["At Ir1, a coarser mesh of k-points changes the gradient by 20%.", "At Ir2, a coarser mesh of k-points changes the gradient by 22%.", "By Löwdin's projections in the DFT code, Ir1's d orbitals hold 8.19 electrons, and dxy + dx²−y² − (dxz + dyz)/2 − dz² is −0.01, with z along the axis of Vzz; Ir2's d orbitals hold 8.32 electrons, and dxy + dx²−y² − (dxz + dyz)/2 − dz² is 0.00, with z along the axis of Vzz. These counts move charge from anions to cations, so they compare only between sites with like neighbours, and to about 0.03 electron. A positive imbalance makes Vzz more positive, but uneven p orbitals, which aren't counted, often outweigh it.", "At Al, Vzz is under 0.005 in size, and is counted as zero.", "The gradient at Ir1 and Ir2 is less sure than the known error says.", "At Zn, a coarser mesh of k-points may change the gradient by up to a quarter, or by 0.04 × 10²¹ V/m² where it is small."]}, "run_times": {"this_property": ["r²SCAN single point with electric field gradients (6 atoms, 4,704 k-points): 27 s on 4 vCPUs (Intel Xeon).", "r²SCAN single point with electric field gradients on a coarser k-mesh as a check (6 atoms, 2,250 k-points): 17 s on 4 vCPUs (Intel Xeon).", "r²SCAN single point (6 atoms, 1,152 k-points): 13 s on 4 vCPUs (AMD EPYC).", "Together these used 3.8 vCPU-minutes."]}}